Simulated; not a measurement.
{"formula": "Fe2PdCl8", "space_group": "C2/m", "property": "electric field gradients and quadrupole couplings", "method": {"name": "r²SCAN+U+rVV10 (U = 2.5 eV on Fe)", "program": "dft", "known_error": "In our tests on 74 crystals, none a known magnet or with a U, 83 quadrupole couplings lay typically 10% from the measured ones, but small ones can be far off, and in four salts with nearly degenerate d orbitals Fe's Mössbauer splittings were mostly 1.6 to 3 times too large."}, "notes": ["The gradients are for atoms at rest. Vzz is the tensor's principal value of largest size. A coupling is the size of eQVzz/h, for the isotope's tabulated quadrupole moment Q (Stone, IAEA, INDC(NDS)-0833, 2021). A site's number counts its element's sites in the structure's order.", "The gradients are those of the magnetic state, whose order, uneven filling of the orbitals or slight distortion can give a site a gradient or an asymmetry that the structure's symmetry forbids. Where it makes a site's atoms differ, the largest is given. An NQR line leaves out the hyperfine field of that order, which would split it.", "The remaining notes are on the crystal's structure and ground state.", "In our tests on five chlorides and bromides, the gap in r²SCAN with a U was up to 1.5 eV too narrow.", "r²SCAN+U+rVV10 can choose the wrong magnetic order, or give one to a crystal that really has none."], "caution": "Some of these results are doubtful; see the notes after them.", "structure": {"cell": {"a": 11.827, "b": 7.208, "c": 6.75, "beta": 93.58}, "sites": [["Fe", "4i", 0.2084, 0, 0.3287], ["Pd", "2a", 0, 0, 0], ["Cl", "4i", 0.1594, 0, 0.6331], ["Cl", "4i", 0.3882, 0, 0.3084], ["Cl", "8j", 0.1171, 0.2282, 0.145]], "relaxed_in": "r²SCAN+U+rVV10 (U = 2.5 eV on Fe)", "starting_structure": "a calculated one, made by putting other elements into a structure from the Materials Project or the Crystallography Open Database and relaxing it with the learned potential PET-OMat"}, "values": {"sites": {"Fe": {"Vzz_1e21_V_per_m2": 7.75, "asymmetry": 0.7}, "Pd": {"Vzz_1e21_V_per_m2": null}, "Cl1": {"Vzz_1e21_V_per_m2": 10.3, "asymmetry": 0.1, "Vzz_axis": "towards a neighbouring Fe", "isotope": "35Cl", "quadrupole_coupling_size_MHz": 20.4, "highest_NQR_line_MHz": 10.2}, "Cl2": {"Vzz_1e21_V_per_m2": 9.28, "asymmetry": 0.11, "Vzz_axis": "towards a neighbouring Fe", "isotope": "35Cl", "quadrupole_coupling_size_MHz": 18.3, "highest_NQR_line_MHz": 9.19}, "Cl3": {"Vzz_1e21_V_per_m2": -15.2, "asymmetry": 0.82, "Vzz_axis": "at 89° to its shortest bond (to Fe)", "isotope": "35Cl", "quadrupole_coupling_size_MHz": 30.0, "highest_NQR_line_MHz": 16.6}}}, "ground_state": {"method": "r²SCAN+U+rVV10", "program": "dft", "energy_above_hull_meV_per_atom": 76, "magnetic_order": "antiferromagnetic"}, "notes_on_the_results": {"notes": ["In 10²¹ V/m², Vzz comes out as −26.8 (asymmetry 0.02) at Pd. That isn't given as a value, since it's what is left of large parts that cancel, on which our codes have disagreed.", "By Löwdin's projections, Cl1's p orbital along the axis of Vzz holds 1.73 electrons, and the two across it 1.90 each on average; Cl2's p orbital along the axis of Vzz holds 1.72 electrons, and the two across it 1.88 each on average; Cl3's p orbital along the axis of Vzz holds 1.95 electrons, and the two across it 1.72 each on average. These counts move charge from anions to cations, so they compare only between sites with like neighbours, and to about 0.03 electron. In our tests such counts followed large changes of a gradient, but not always those of about 10%.", "Where the asymmetry is near 1, Vzz's sign and axis say little."]}, "run_times": {"this_property": ["r²SCAN+U+rVV10 single point with electric field gradients (22 atoms, 72 k-points, spin-polarised): 56 s on 16 vCPUs (Intel Xeon).", "r²SCAN+U+rVV10 single point (22 atoms, 72 k-points, spin-polarised): 1.7 min on 16 vCPUs (Intel Xeon).", "Together these used 42 vCPU-minutes."]}}